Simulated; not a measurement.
{"material": "amorphous SiO₂/largely crystalline HfO₂ with an oxide layer of 75% Cs and 25% Pb", "family": "dipole layers between amorphous silica and largely crystalline hafnia", "design": {"dopant": "Cs", "codopant": "Pb", "share": 25}, "added_cations_1e14_per_cm2": {"Cs": 5.44, "Pb": 1.81}, "method": "Learned potentials made this structure. NEP89 quenched the two films, and PET-MAD relaxed them, and then, with every mass set to 25 u, melted the middle of the stack at 5000 K, held it at 3200 K for 4.5 ps, cooled it to 1400 K in 9 ps and then to 100 K, and relaxed it. r²SCAN at 500 eV (PAW, Γ point, dipole correction) then relaxed it for up to 12 steps, towards 0.12 eV/Å. Atoms tagged 0 stayed where the potentials put them, and those tagged 2 moved as one body. The undoped stacks' and crystalline oxides' values were calculated beforehand in the DFT code, with the same PAW files. A threshold shift is the vacuum step of a blank, which is the same stack with a layer of HfO₂, less this stack's.", "check_against_measurements": "This method missed its check: for six elements, differences between mean shifts were 0.32 V off, where 0.25 was allowed and predicting no change gives 0.44. That supports a large change's direction, and not its size. The other quantities are unchecked. No measured shift was compared for Cs. No measured shift was compared for Pb.", "limits": "There is no silicon channel, gate metal or fixed charge, and the layer was put at the interface by hand. The potentials have no explicit long-range electrostatics. PET-MAD's energies favour large dipoles more than r²SCAN's do, so it probably exaggerates differences between layers. The slab's free faces can set its gap. The melt's height is fixed by an assumed volume for each oxide, which the added thickness mostly repeats.", "note": "This is one small glass. Its step scatters from glass to glass by 0.6 to 1.2 V, depending on the layer, so only the mean of many is a prediction. A state's shares are as the DFT code divides it among the atoms, and another division would give other shares.", "zero_of_the_shifts": "The blank only adds HfO₂ to HfO₂, which should shift nothing, yet its vacuum step lies 0.26 ± 0.05 V from that of the stack with no layer, for an unknown cause. So the zero of these shifts is unsure by about that much, and those from the blank were mostly more negative than the measured ones.", "threshold_shift_of_all_cells_V": {"mean": -2.036, "standard_error": 0.105, "cells": 127, "mean_from_the_stack_with_no_layer": -1.767}, "r2SCAN": {"vacuum_step_hafnia_less_silica_eV": -0.487, "slab_gap_eV": 3.229, "highest_filled_state_shares": {"O": 0.77, "Si": 0.02, "Hf": 0.02, "Cs": 0.02, "Pb": 0.17}, "lowest_empty_state_shares": {"O": 0.32, "Si": 0.01, "Hf": 0.09, "Cs": 0.09, "Pb": 0.49}, "threshold_shift_V": -1.173, "largest_force_left_eV_per_angstrom": 0.556, "dopants": {"Cs": {"effective_coordination_number": 5.98, "oxygen_bond_angstrom": 3.141, "share_of_its_oxygens_on_Si": 0.66, "share_of_its_oxygens_on_Hf": 0.34}, "Pb": {"effective_coordination_number": 3.13, "oxygen_bond_angstrom": 2.258, "share_of_its_oxygens_on_Si": 0.33, "share_of_its_oxygens_on_Hf": 0.67}}, "Si_O_Si_bridges": 46, "oxygens_on_one_Si": 4, "O_O_bonds": 0}, "structure_from_the_learned_potentials": {"cell_angstrom": [10.5, 10.5, 30.0], "elements": "O O O O O O Si O O O O Si O Si O O O O O O Si Si O O O Si O O Si Si O O Si O O O Si Si O O O Si O Si O Si O O O O O Si Si Si O O Si Si O Si O Si O Si O O O Si O O O Si O Hf Hf O O Hf O Hf Hf O O Hf O O Hf O O O O O Hf Hf Hf O O O O O O Hf O Hf O O O Hf O Hf O Hf Hf Hf O O Hf O O O O O O Hf O O O O O O O O Hf O O O Hf Hf O O Hf Hf O O O O O O Cs Cs Cs Cs Cs Cs Pb Pb O", "tags": "0111001010010010101010111001010000101100101101000110011100100100110111011222112211222222211111112221222212221112211111212111122211211221212221111111111111111", "positions_angstrom": [[5.513, 0.102, 5.404], [9.699, 0.654, 9.706], [0.117, 6.413, 11.965], [6.359, 6.929, 10.0], [1.048, 9.253, 6.168], [4.401, 6.578, 8.293], [4.294, 3.373, 9.56], [0.268, 1.223, 5.363], [8.164, 0.299, 11.775], [9.171, 1.807, 7.349], [7.974, 6.078, 5.235], [2.884, 1.323, 11.192], [6.774, 4.021, 6.214], [9.333, 6.546, 7.977], [6.461, 8.774, 11.888], [2.059, 8.61, 8.482], [9.61, 8.77, 10.954], [5.366, 3.629, 8.295], [9.375, 6.536, 9.593], [2.837, 3.448, 8.855], [5.181, 7.65, 9.177], [8.251, 4.642, 6.014], [4.606, 4.547, 10.646], [8.093, 6.715, 11.889], [4.674, 4.034, 13.349], [6.03, 10.327, 8.419], [4.247, 4.987, 6.25], [6.37, 0.135, 9.95], [10.263, 1.562, 8.502], [2.622, 8.868, 9.966], [8.074, 7.434, 7.422], [4.642, 2.486, 5.996], [9.298, 1.867, 5.729], [9.106, 3.44, 5.292], [2.709, 1.0, 12.763], [2.879, 0.58, 5.903], [6.566, 10.4, 11.594], [1.622, 6.235, 11.344], [4.71, 0.629, 7.878], [7.489, 8.835, 5.308], [1.749, 2.503, 10.969], [4.408, 0.924, 6.288], [1.856, 7.774, 10.88], [1.159, 0.752, 13.502], [7.22, 0.104, 7.365], [4.403, 5.073, 12.224], [5.75, 8.758, 8.181], [9.016, 5.047, 7.403], [2.831, 7.26, 6.347], [0.699, 2.156, 14.145], [2.525, 10.413, 10.4], [1.318, 0.357, 6.284], [1.547, 7.996, 7.074], [1.513, 3.554, 9.774], [2.866, 5.768, 12.264], [1.39, 5.108, 10.193], [7.268, 7.373, 5.989], [4.265, 6.544, 6.671], [5.726, 0.692, 12.624], [5.257, 3.793, 6.682], [1.049, 0.831, 7.821], [6.571, 7.215, 11.59], [5.643, 7.14, 6.028], [7.098, 10.354, 5.753], [4.216, 1.987, 10.449], [4.172, 8.418, 10.172], [0.276, 7.023, 7.357], [9.603, 10.397, 11.161], [5.478, 6.344, 12.383], [0.16, 3.062, 9.026], [8.124, 0.929, 5.091], [9.454, 7.172, 11.108], [1.588, 2.031, 20.694], [0.453, 1.956, 24.478], [0.454, 7.21, 24.476], [5.706, 3.109, 24.9], [7.324, 10.196, 19.13], [5.642, 3.523, 18.913], [9.208, 8.36, 24.901], [9.205, 9.795, 23.372], [0.428, 0.262, 20.709], [9.129, 9.985, 21.326], [2.199, 8.358, 24.902], [7.453, 7.212, 24.481], [7.453, 0.706, 22.892], [3.953, 0.706, 22.89], [2.204, 4.544, 23.379], [5.704, 8.36, 24.909], [9.204, 5.918, 24.85], [5.599, 7.044, 20.969], [9.448, 1.912, 20.416], [0.337, 5.598, 19.413], [2.544, 9.032, 19.282], [0.809, 6.761, 20.871], [7.686, 0.837, 20.67], [0.566, 8.582, 20.135], [7.457, 3.432, 23.085], [3.954, 5.957, 22.894], [0.457, 5.949, 22.897], [7.778, 7.379, 19.683], [0.455, 3.423, 23.087], [3.953, 7.208, 24.481], [5.701, 0.668, 24.846], [2.203, 9.793, 23.371], [5.659, 4.555, 21.26], [0.454, 8.673, 23.078], [2.207, 5.916, 24.851], [5.705, 4.549, 23.375], [2.292, 5.227, 16.723], [4.154, 1.145, 20.792], [7.342, 4.549, 19.128], [5.703, 9.797, 23.377], [9.208, 4.547, 23.378], [7.41, 5.726, 20.674], [2.704, 7.27, 20.465], [0.692, 3.209, 18.452], [2.273, 1.893, 18.434], [5.663, 10.033, 21.22], [2.202, 3.105, 24.908], [9.247, 4.772, 21.289], [3.954, 3.431, 23.09], [4.624, 7.071, 15.933], [2.058, 4.818, 21.25], [4.062, 5.756, 20.754], [4.474, 5.344, 18.8], [9.203, 0.666, 24.845], [3.955, 8.68, 23.092], [0.453, 0.699, 22.893], [5.912, 2.89, 17.18], [1.15, 0.19, 18.775], [7.453, 5.958, 22.897], [1.199, 9.981, 14.421], [6.183, 8.598, 19.779], [9.204, 3.108, 24.905], [5.702, 5.918, 24.849], [4.542, 8.272, 18.696], [7.454, 1.962, 24.474], [0.307, 3.578, 20.401], [7.453, 8.68, 23.09], [2.202, 0.663, 24.843], [3.953, 1.958, 24.475], [3.562, 6.666, 17.399], [2.368, 10.078, 21.257], [2.805, 1.934, 16.612], [6.015, 1.978, 20.361], [3.697, 0.272, 19.086], [2.106, 8.048, 17.638], [3.749, 2.784, 19.572], [5.193, 0.196, 16.511], [7.866, 2.033, 14.166], [6.647, 5.291, 15.608], [7.79, 3.724, 10.157], [3.63, 8.655, 13.718], [10.121, 9.316, 16.711], [0.224, 5.076, 17.25], [2.593, 3.362, 14.91], [0.219, 0.425, 12.143]]}, "structure_after_r2SCAN": {"cell_angstrom": [10.5, 10.5, 30.0], "elements": "O O O O O O Si O O O O Si O Si O O O O O O Si Si O O O Si O O Si Si O O Si O O O Si Si O O O Si O Si O Si O O O O O Si Si Si O O Si Si O Si O Si O Si O O O Si O O O Si O Hf Hf O O Hf O Hf Hf O O Hf O O Hf O O O O O Hf Hf Hf O O O O O O Hf O Hf O O O Hf O Hf O Hf Hf Hf O O Hf O O O O O O Hf O O O O O O O O Hf O O O Hf Hf O O Hf Hf O O O O O O Cs Cs Cs Cs Cs Cs Pb Pb O", "tags": "0111001010010010101010111001010000101100101101000110011100100100110111011222112211222222211111112221222212221112211111212111122211211221212221111111111111111", "positions_angstrom": [[5.513, 0.102, 5.404], [9.682, 0.617, 9.676], [0.095, 6.42, 11.97], [6.375, 6.998, 10.018], [1.048, 9.253, 6.168], [4.401, 6.578, 8.293], [4.302, 3.408, 9.535], [0.268, 1.223, 5.363], [8.22, 0.29, 11.816], [9.171, 1.807, 7.349], [7.974, 6.078, 5.235], [2.975, 1.321, 11.164], [6.774, 4.021, 6.214], [9.333, 6.546, 7.977], [6.446, 8.829, 11.945], [2.059, 8.61, 8.482], [9.576, 8.747, 10.934], [5.366, 3.629, 8.295], [9.376, 6.534, 9.59], [2.837, 3.448, 8.855], [5.179, 7.655, 9.179], [8.251, 4.642, 6.014], [4.557, 4.628, 10.585], [8.067, 6.745, 11.916], [4.605, 4.005, 13.201], [6.03, 10.327, 8.419], [4.247, 4.987, 6.25], [6.423, 0.128, 9.942], [10.263, 1.562, 8.502], [2.626, 8.88, 9.964], [8.074, 7.434, 7.422], [4.642, 2.486, 5.996], [9.298, 1.867, 5.729], [9.106, 3.44, 5.292], [2.767, 0.914, 12.722], [2.879, 0.58, 5.903], [6.616, 10.439, 11.605], [1.586, 6.267, 11.314], [4.71, 0.629, 7.878], [7.489, 8.835, 5.308], [1.838, 2.513, 10.99], [4.408, 0.924, 6.288], [1.811, 7.812, 10.872], [1.182, 0.812, 13.387], [7.22, 0.104, 7.365], [4.357, 5.138, 12.144], [5.75, 8.758, 8.181], [9.016, 5.047, 7.403], [2.831, 7.26, 6.347], [0.767, 2.296, 13.829], [2.6, 10.452, 10.309], [1.318, 0.357, 6.284], [1.547, 7.996, 7.074], [1.524, 3.546, 9.791], [2.834, 5.823, 12.248], [1.387, 5.107, 10.198], [7.268, 7.373, 5.989], [4.265, 6.544, 6.671], [5.78, 0.867, 12.512], [5.257, 3.793, 6.682], [1.049, 0.831, 7.821], [6.55, 7.27, 11.613], [5.643, 7.14, 6.028], [7.098, 10.354, 5.753], [4.288, 2.028, 10.429], [4.156, 8.389, 10.179], [0.276, 7.023, 7.357], [9.624, 10.364, 11.137], [5.455, 6.355, 12.353], [0.17, 3.032, 9.077], [8.124, 0.929, 5.091], [9.42, 7.157, 11.098], [2.394, 2.238, 20.209], [1.316, 2.163, 24.019], [1.317, 7.418, 24.017], [6.569, 3.316, 24.44], [8.227, 10.372, 18.65], [6.498, 3.663, 18.503], [10.07, 8.567, 24.442], [10.068, 10.003, 22.913], [1.289, 0.445, 20.262], [9.991, 10.163, 20.861], [3.062, 8.565, 24.443], [8.316, 7.419, 24.022], [8.316, 0.914, 22.432], [4.816, 0.913, 22.43], [3.067, 4.752, 22.92], [6.567, 8.567, 24.449], [10.067, 6.125, 24.39], [6.459, 7.24, 20.486], [10.268, 2.101, 19.956], [1.119, 5.839, 18.968], [3.393, 9.232, 18.756], [1.719, 6.93, 20.43], [8.541, 0.996, 20.222], [1.464, 8.761, 19.709], [8.32, 3.64, 22.625], [4.817, 6.165, 22.435], [1.32, 6.156, 22.437], [8.605, 7.546, 19.152], [1.318, 3.63, 22.628], [4.816, 7.416, 24.021], [6.564, 0.876, 24.387], [3.066, 10.001, 22.912], [6.527, 4.747, 20.794], [1.317, 8.88, 22.619], [3.069, 6.123, 24.391], [6.568, 4.756, 22.916], [3.019, 5.506, 16.36], [5.009, 1.289, 20.322], [8.213, 4.692, 18.69], [6.566, 10.004, 22.918], [10.07, 4.754, 22.919], [8.26, 5.91, 20.205], [3.587, 7.427, 19.871], [1.487, 3.397, 17.999], [3.097, 2.079, 18.0], [6.532, 10.206, 20.737], [3.065, 3.312, 24.448], [10.083, 4.954, 20.84], [4.817, 3.639, 22.631], [5.446, 7.13, 15.493], [2.921, 5.044, 20.786], [4.923, 5.933, 20.288], [5.337, 5.484, 18.34], [10.066, 0.873, 24.386], [4.818, 8.887, 22.632], [1.316, 0.906, 22.434], [6.729, 2.92, 16.81], [1.95, 0.381, 18.311], [8.316, 6.166, 22.438], [1.046, 10.193, 14.478], [7.02, 8.778, 19.279], [10.067, 3.315, 24.445], [6.565, 6.125, 24.39], [5.393, 8.466, 18.209], [8.317, 2.17, 24.015], [1.091, 3.75, 19.963], [8.316, 8.887, 22.631], [3.065, 0.871, 24.384], [4.816, 2.166, 24.016], [4.412, 6.846, 16.981], [3.251, 10.295, 20.782], [3.434, 2.191, 16.117], [6.871, 2.147, 19.936], [4.518, 0.48, 18.575], [2.996, 8.32, 17.08], [4.59, 2.954, 19.147], [5.633, 0.481, 15.464], [9.352, 1.484, 15.863], [7.124, 4.976, 14.881], [7.576, 3.243, 11.184], [3.289, 8.488, 13.914], [10.586, 8.763, 17.044], [0.96, 5.238, 16.846], [2.746, 3.553, 14.56], [0.328, 0.324, 12.032]]}, "run_times": ["melt and quench of 2 cells with the learned potential PET-MAD, 64 runs (157 atoms): 2,016 to 4,639 s each on 4 vCPUs (AMD EPYC, Intel Xeon).", "r²SCAN relaxation, 127 runs (157 atoms): 111 to 1,214 s each on 16 vCPUs (AMD EPYC, Intel Xeon).", "HSE06 single point, 4 runs (157 atoms): 427 to 659 s each on 16 vCPUs (AMD EPYC)."]}